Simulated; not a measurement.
{"formula": "Mg5TiO4(BO3)2", "space_group": "Pmc2_1", "property": "spin–orbit splittings at the band edges", "method": {"name": "r²SCAN with spin–orbit coupling", "program": "dft", "known_error": "In our tests on 11 semiconductors with no atom heavier than tellurium, r²SCAN's split-off energies were typically 5% under the measured ones (in Carrier and Wei, arXiv:cond-mat/0403409), while its gaps are usually too narrow, and its spin splittings have had only one test against measurement (Sakano et al., arXiv:1205.3005)."}, "notes": ["The bands, and so the gap, were made self-consistent with spin–orbit coupling, with no atom moved.", "Coordinates of k are in the reciprocal axes of the conventional cell."], "structure": {"cell": {"a": 3.012, "b": 9.283, "c": 12.334}, "sites": [["Mg", "2a", 0, 0.2346, 0], ["Mg", "2a", 0, 0.239, 0.2764], ["Mg", "2a", 0, 0.2367, 0.5671], ["Mg", "2b", 0.5, 0.018, 0.1629], ["Mg", "2b", 0.5, 0.2302, 0.7763], ["Ti", "2b", 0.5, 0.4915, 0.3969], ["B", "2b", 0.5, 0.0287, 0.4206], ["B", "2b", 0.5, 0.4836, 0.1412], ["O", "2a", 0, 0.133, 0.7068], ["O", "2a", 0, 0.1525, 0.1371], ["O", "2a", 0, 0.3658, 0.4251], ["O", "2a", 0, 0.3738, 0.8602], ["O", "2b", 0.5, 0.1066, 0.326], ["O", "2b", 0.5, 0.1029, 0.5169], ["O", "2b", 0.5, 0.1221, 0.9218], ["O", "2b", 0.5, 0.371, 0.638], ["O", "2b", 0.5, 0.4085, 0.0417], ["O", "2b", 0.5, 0.4101, 0.2409]], "relaxed_in": "r²SCAN", "starting_structure": "a calculated one from the Materials Project"}, "values": {"r²SCAN_gap_without_the_coupling_eV": 0.87, "r²SCAN_gap_with_the_coupling_eV": 0.87, "valence_top_at": "zone-boundary point k = (0, 0.5, 0)", "conduction_bottom_at": "near k = (0.5, 0.33, 0)", "valence_spin_splitting_meV": 0, "valence_spin_splitting_coefficient_α_eV_Å": "under 0.05", "conduction_spin_splitting_meV": 1, "conduction_spin_splitting_coefficient_α_eV_Å": "under 0.05"}, "ground_state": {"method": "r²SCAN", "program": "dft", "energy_above_hull_meV_per_atom": 57, "magnetic_order": "none"}, "notes_on_the_results": {"notes": ["Without the coupling, neither edge is a threefold level that lies clear of the other bands, so no split-off energy is given.", "Spins at the valence edge: the band's two branches lie within 1 meV of each other. Near the zone-boundary point k = (0, 0.5, 0) they have no splitting that is linear in k, or one with a coefficient under 0.05 eV Å.", "Spins at the conduction edge: the band's two branches lie within 1 meV of each other. Near the zone-boundary point k = (0.5, 0.5, 0) they have no splitting that is linear in k, or one with a coefficient under 0.05 eV Å.", "The remaining notes are on the crystal's structure and ground state.", "At its size, the gap in r²SCAN is typically 20 to 40% too narrow, by our tests, and can be under half the real one."]}, "run_times": {"this_property": ["r²SCAN+SOC single point with band energies (36 atoms, 60 k-points, with a search for the band edges over many further k-points): 2.1 min on 16 vCPUs (AMD EPYC)."]}}